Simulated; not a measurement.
{"formula": "Mg2MoRh3", "space_group": "P4/mmm", "property": "Bader charges", "method": {"name": "r²SCAN, with Bader's analysis of the density", "program": "our DFT code", "known_error": "In our tests on over 100 crystals, our DFT code's and VASP's mean charges of an element differed by 0.01 e in the median, and by about 0.3 e at most, in perchlorates, where our DFT code's match a calculation with all the electrons."}, "notes": ["Sites are numbered by element in the order of the structure's list, and are given only where an element's atoms differ by 0.05 e or more.", "A Bader charge is not an oxidation state: in a salt it's usually smaller, and in an alloy it also counts how the atoms share the space.", "Our own script averages the atoms' charges, and gives any maximum of the density on a bond between two like atoms of a non-metal or metalloid to those atoms.", "Electrons between the atoms, as in an electride, count as an atom's unless the density has a maximum there."], "structure": {"cell": {"a": 2.934, "c": 10.194}, "sites": [["Mg", "2g", 0, 0, 0.3393], ["Mo", "1a", 0, 0, 0], ["Rh", "1d", 0.5, 0.5, 0.5], ["Rh", "2h", 0.5, 0.5, 0.168]], "relaxed_in": "r²SCAN", "starting_structure": "a calculated one from the Alexandria database"}, "values": {"mean_charges_e": {"Mg": 1.58, "Mo": 0.81, "Rh": -1.32}, "charges_of_unlike_sites_e": {"Rh1": -1.67, "Rh2": -1.15}, "mean_basin_volumes_Å3": {"Mg": 5.1, "Mo": 13.6, "Rh": 21.3}}, "ground_state": {"method": "r²SCAN", "program": "our DFT code", "energy_above_hull_meV_per_atom": 69, "magnetic_order": "none"}, "run_times": {"this_property": ["Our DFT code, r²SCAN single point with Bader charges (6 atoms, 972 k-points): 17 s on 4 vCPUs (AMD EPYC)."]}}